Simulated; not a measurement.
{"step": "CF3C(O)2CHC(CF3)O* → hfac* + O*", "abbreviations": {"hfac": "hexafluoroacetylacetonate, C5HO2F6"}, "face": "Ir(111)", "about": "Part of a network of reactions for the thermal atomic layer deposition of Ir on itself. The slab was cut from the crystal at rev-vdW-DF2's lattice (a = 3.859 Å), and is 11.1 Å thick, with its lowest 67% of atoms held. In rev-vdW-DF2's tests of this slab with Cl, CO and an adatom, a finer k-mesh than the energies' moved an energy of adsorption by up to 0.02 eV (1.0%), a wider cell (where the site was the same) by 0.05 eV (2.3%), and more held layers by 0.06 eV (2.9%), where the percentages are of those energies' mean size.", "method": "Plane-wave PAW DFT in our DFT code. rev-vdW-DF2 made the structures and vibrations, from starts that learned potentials proposed, and r²SCAN+rVV10, optB88-vdW and RPBE are single points on those structures. optB88-vdW is close kin to rev-vdW-DF2, so their agreement shows little, and RPBE has no dispersion, so it binds large fragments too weakly. A star marks what is adsorbed. Each fragment is alone in its cell on a clean face, where a film that grows is crowded and rough. Energies are electronic, with no zero-point energy unless they say so. The slab is Ir150, with its lowest 100 atoms held, in a cell of 1.61 nm² by 30 Å, with a dipole correction. Its k-mesh is 2×2 shifted for structures and 3×3 shifted for energies, which are extrapolated from a Gaussian smearing of 0.2 eV. Each energy had a search for lower electronic states. rev-vdW-DF2's also tested for a magnet, and the other methods have spin only where it found one. Wavenumbers are with the slab held still, so by the reduced mass the stretch of a bond to one of its atoms is too low, by up to about half where that atom is much the lighter. Reactants and products are each at their lowest found, and apart, from runs that aren't among those timed here. Atoms count as bonded within 1.22 times the sum of their covalent radii plus 0.1 Å, and hollows of different stacking aren't told apart.", "search": "The learned potential PET-MAD began 18 scans and 40 guesses with the bonds half made, and refined the lowest, which it also tried at 24 other places. Another learned potential climbed from 32 copies of the lowest tops. DFT tried 2 of the lowest paths, and a lower one may exist. Moves between sites and conformers are taken to be faster than the step. One calculator jumped between all these structures, which is the likely cause of any warning on its trajectory's energy.", "known_errors": ["Against 15 barriers of small molecules on Ru, Rh, Ir and NiAl, derived from measurements (three are those of functionals that match molecular beams, one of them RPBE), the mean absolute error was 0.41 eV (46% of the mean size) in rev-vdW-DF2, 0.50 (55%) in r²SCAN+rVV10, 0.35 (39%) in optB88-vdW and 0.16 (18%) in RPBE. On average rev-vdW-DF2 put the 7 from the gas 0.56 eV (77%) too low, the 5 splittings on the surface 0.29 eV (31%) too low and the 3 recombinations 0.28 eV (22%) too high. In rev-vdW-DF2, 29 differences between them of over 0.2 eV (0.87 on average) were 58% off, and 86% had the right sign. So rev-vdW-DF2 missed our pass mark (0.2 eV and 25%, with differences under 50% off and 85% right in sign). RPBE met it. Trends between faces are barely tested. No measured case had a halogen, a precursor or a large ligand, or was on Mo or a silicide.", "A random 162 steps were searched again on PET-MAD alone, about three times as hard and from another seed. In rev-vdW-DF2 its top was over 0.1 eV lower (about 14% of a typical barrier) in 24, and that much higher in 11. Only 10 of the lower ones were converged saddles that lead to the products, and those were at most 0.5 eV lower.", "As a test of the program alone, VASP made r²SCAN+rVV10 single points on the same structures for 1099 steps of smaller fragments without spin. Its barriers differed from our DFT code's by a mean 0.004 eV (0.6% of their mean size), and by at most 0.03."], "outcome": "The top is a saddle that was converged on DFT's forces, with a negative curvature along its mode. DFT relaxations from its two sides gave the structures before and after it. Those could stop at 0.05 eV/Å, so either may be a shelf and no true minimum.", "top_above_the_reactants_eV": {"rev-vdW-DF2": 0.67, "r²SCAN+rVV10": 0.71, "optB88-vdW": 0.72, "RPBE": 0.98, "range": "0.31 eV, 40% of their mean size (0.05 eV without RPBE)"}, "reaction_energy_eV": {"rev-vdW-DF2": -0.19, "r²SCAN+rVV10": -0.27, "optB88-vdW": -0.14, "RPBE": 0.21, "range": "0.48 eV, 237% of their mean size (0.13 eV without RPBE)", "signs": "differ, but only by RPBE's"}, "rates": {"about": "By transition-state theory, at kT/h over the highest in free energy of the top and the two sides, with no tunnelling, diffusion or count of equivalent paths. Where two fragments meet, a constant is per site, and is to be multiplied by both coverages. The adsorbate's atoms vibrate harmonically on a rigid slab, with imaginary modes and those under 50 cm⁻¹ raised to that, which understates the entropy of what is loosely bound.", "°C": [200, 300, 400], "forward": {"rev-vdW-DF2_zero_point_change_to_the_top_eV": -0.05, "rev-vdW-DF2_prefactor_over_the_top_at_300_°C_per_s": "4.4e+12", "log10_rate_constant_per_s": {"rev-vdW-DF2": [6.0, 7.2, 8.1], "r²SCAN+rVV10": [5.6, 6.9, 7.8], "optB88-vdW": [5.5, 6.8, 7.7], "RPBE": [2.7, 4.5, 5.8], "range": [3.3, 2.7, 2.3], "range_without_RPBE": [0.5, 0.4, 0.4]}}, "backward": {"rev-vdW-DF2_zero_point_change_to_the_top_eV": 0.0, "rev-vdW-DF2_prefactor_over_the_top_at_300_°C_per_s": "5.5e+12", "log10_rate_constant_per_s": {"rev-vdW-DF2": [3.6, 5.2, 6.3], "r²SCAN+rVV10": [2.3, 4.1, 5.4], "optB88-vdW": [3.7, 5.3, 6.4], "RPBE": [4.6, 6.0, 7.0], "range": [2.3, 1.9, 1.6], "range_without_RPBE": [1.4, 1.2, 1.0]}}}, "in_rev-vdW-DF2": {"apart": {"CF3C(O)2CHC(CF3)O*": "O to 1 Ir (×3); C to 1 Ir", "O*": "O to 3 Ir", "hfac*": "O to 1 Ir; C to 1 Ir (×3); O to 2 Ir"}, "along_the_path": {"before": {"eV_against_the_top_on_the_structures_mesh": -0.03, "parting_C5–O6_Å": 1.54, "bonded": "O to 1 Ir (×2); C to 1 Ir (×2); O to 2 Ir"}, "top": {"eV_against_the_top_on_the_structures_mesh": 0.0, "parting_C5–O6_Å": 1.75, "bonded": "O to 1 Ir (×2); C to 1 Ir (×2); O to 2 Ir"}, "after": {"eV_against_the_top_on_the_structures_mesh": -0.58, "parting_C5–O6_Å": 2.74, "bonded": "O to 1 Ir (×2); C to 1 Ir (×2); O to 3 Ir"}}, "at_the_top": {"bonds_to_the_slab_Å": {"O1–Ir(s)": [2.08], "C2–Ir(s)": [2.12], "C3–Ir(s)": [2.12], "O6–Ir(s)": [2.04, 2.13], "O7–Ir(s)": [2.06]}, "own_bonds_Å": {"O1–C2": 1.4, "C2–C3": 1.52, "C3–C5": 1.51, "C5–O6": 1.75, "C5–O7": 1.3, "C5–C8": 1.55, "C8–F9": 1.35, "C8–F10": 1.35, "C8–F11": 1.34, "C2–C12": 1.54, "C12–F13": 1.35, "C12–F14": 1.35, "C12–F15": 1.36}, "bader_charge_e": -1.5, "bader_charges_e": {"O1": -0.89, "C2": 0.43, "C3": -0.08, "C5": 0.93, "O6": -0.76, "O7": -1.03, "C8": 1.8, "F9": -0.62, "F10": -0.61, "F11": -0.62, "C12": 1.76, "F13": -0.64, "F14": -0.63, "F15": -0.61}, "work_function_eV": {"clean": 5.75, "with_it": 6.06}, "d_band_centre_of_the_bonded_atoms_when_clean_eV": -2.13, "largest_move_of_a_slab_atom_Å": 0.19, "wavenumbers_cm-1": "258i 47 60 63 68 73 92 128 170 183 207 221 249 296 309 349 370 419 471 484 491 499 509 537 552 589 614 689 701 705 792 832 973 980 1005 1064 1075 1106 1122 1133 1196 1208 1277 1339 2993", "structure_Å": "O1 0.00 0.00 1.87; C2 0.00 -1.40 2.00; C3 -1.44 -1.86 2.14; H4 -2.03 -1.12 2.70; C5 -1.84 -3.27 2.51; O6 -3.32 -3.14 1.60; O7 -1.18 -4.30 2.07; C8 -2.41 -3.52 3.93; F9 -3.19 -2.50 4.33; F10 -1.40 -3.65 4.82; F11 -3.14 -4.65 3.95; C12 0.95 -1.77 3.15; F13 2.17 -1.20 3.00; F14 1.13 -3.10 3.25; F15 0.45 -1.33 4.33; Ir(s) -0.89 0.41 0.04; Ir(s) 0.51 -2.02 0.05; Ir(s) -2.26 -1.95 0.18; Ir(s) -3.66 -4.41 0.04; Ir(s) -0.86 -4.39 0.04"}}, "notes": ["Whatever has over nine atoms other than H is in a wider cell than the rest. Each energy is taken against its own cell's clean slab."], "run_times": ["a search for a fragment's poses with the learned potential PET-MAD (165 atoms): 2,197 s on 16 vCPUs (Intel Xeon).", "a search for a step's saddles with the learned potential PET-MAD (165 atoms): 1,122 s on 16 vCPUs (AMD EPYC).", "rev-vdW-DF2 search for a saddle and its ends in our DFT code, with the learned potential PET-MAD choosing the steps (165 atoms): 3,797 s on 16 vCPUs (Intel Xeon).", "rev-vdW-DF2 relaxation of a slab in our DFT code (150 atoms): 177 s on 16 vCPUs (AMD EPYC).", "a run of our DFT code that needed more memory, 2 runs (150 to 165 atoms): 260 to 502 s each on 16 vCPUs (AMD EPYC, Intel Xeon).", "rev-vdW-DF2 single point on a slab in our DFT code, with a search for lower electronic states, 2 runs (150 to 165 atoms): 962 to 2,918 s each on 32 vCPUs (AMD EPYC, Intel Xeon).", "r²SCAN+rVV10 single point on a slab in our DFT code, with a search for lower electronic states, 2 runs (150 to 165 atoms): 475 to 810 s each on 16 vCPUs (AMD EPYC).", "optB88-vdW single point on a slab in our DFT code, with a search for lower electronic states, 2 runs (150 to 165 atoms): 189 to 290 s each on 16 vCPUs (AMD EPYC).", "RPBE single point on a slab in our DFT code, with a search for lower electronic states, 2 runs (150 to 165 atoms): 123 to 670 s each on 16 vCPUs (AMD EPYC, Intel Xeon).", "rev-vdW-DF2 single point on a slab in our DFT code, with a search for lower electronic states (150 atoms): 111 s on 16 vCPUs (AMD EPYC).", "searches for saddles and their ends with a learned potential, and not DFT (165 atoms): 20 s on one shared H100.", "rev-vdW-DF2 force constants of an adsorbate by finite differences in our DFT code, 3 runs (165 atoms): 1,617 to 2,287 s each on 16 vCPUs (AMD EPYC, Intel Xeon)."]}